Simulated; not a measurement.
{"formula": "CsInTe2", "space_group": "C2/c", "property": "Bader charges", "method": {"name": "r²SCAN+rVV10, with Bader's analysis of the density", "program": "our DFT code", "known_error": "In our tests on over 100 crystals, our DFT code's and VASP's mean charges of an element differed by 0.01 e in the median, and by about 0.3 e at most, in perchlorates, where our DFT code's match a calculation with all the electrons."}, "notes": ["Sites are numbered by element in the order of the structure's list, and are given only where an element's atoms differ by 0.05 e or more.", "A Bader charge is not an oxidation state: in a salt it's usually smaller, and in an alloy it also counts how the atoms share the space.", "Our own script averages the atoms' charges, and gives any maximum of the density on a bond between two like atoms of a non-metal or metalloid to those atoms.", "The values leave out spin–orbit coupling.", "The remaining notes are on the crystal's structure and ground state.", "The gap in r²SCAN+rVV10 is typically 20 to 30% too narrow, by our tests.", "With spin–orbit coupling a gap in r²SCAN+rVV10 is usually too narrow, so it needn't be nearer the real one than the gap without."], "caution": "The crystal's structure or ground state is in some doubt; see the notes after the results.", "values": {"mean_charges_e": {"Cs": 0.79, "In": 0.83, "Te": -0.81}, "charges_of_unlike_sites_e": {"Te1": -0.78, "Te2": -0.79, "Te3": -0.83, "Te4": -0.85, "Te5": -0.78}, "mean_basin_volumes_Å3": {"Cs": 41.7, "In": 24.0, "Te": 52.6}}, "structure": {"cell": {"a": 12.387, "b": 12.387, "c": 18.161, "beta": 99.83}, "sites": [["Cs", "8f", 0.0354, 0.1874, 0.3966], ["Cs", "8f", 0.2158, 0.4368, 0.1125], ["In", "8f", 0.1028, 0.1871, 0.6647], ["In", "8f", 0.1463, 0.4368, 0.8334], ["Te", "4e", 0, 0.4209, 0.25], ["Te", "4e", 0, 0.9542, 0.25], ["Te", "8f", 0.0471, 0.3127, 0.9314], ["Te", "8f", 0.2042, 0.0606, 0.5679], ["Te", "8f", 0.2337, 0.188, 0.2513]], "relaxed_in": "r²SCAN+rVV10", "starting_structure": "a measured one from the Crystallography Open Database"}, "ground_state": {"method": "r²SCAN+rVV10", "program": "our DFT code", "energy_above_hull_meV_per_atom": 0, "magnetic_order": "none"}, "notes_on_the_results": {"notes": ["The remaining notes are on the crystal's structure and ground state.", "The ground state's band edges weren't searched for again with spin–orbit coupling, so its gap with that may be too wide."]}, "run_times": {"this_property": ["Our DFT code, r²SCAN+rVV10 single point with Bader charges (32 atoms, 30 k-points): 56 s on 16 vCPUs (AMD EPYC)."]}}